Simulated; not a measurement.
{"formula": "C16H12CoO6", "space_group": "P2_1/c", "property": "band gap and magnetic moments under pressure", "method": {"name": "r²SCAN+rVV10, from cells of slightly less and more volume with the shape and atoms relaxed, at 0 K", "program": "dft", "known_error": "In our tests of r²SCAN on nine mostly stiff crystals without moments, the gap's dE/d ln V was on average 1.0 eV from the measured one and its dE/dP 7 meV per GPa, though a soft crystal's error per GPa can be many times that, and those tests say nothing of a magnet's slopes."}, "notes": ["The remaining notes are on the crystal's structure and ground state.", "Without a U, the gap in r²SCAN+rVV10 of a compound with moments on an open d shell can be several times too narrow.", "r²SCAN+rVV10 can choose the wrong magnetic order, or give one to a crystal that really has none."], "values": {"gap_slope_with_pressure_meV_per_GPa": null, "gap_slope_with_log_volume_eV": null, "least_direct_gap_slope_with_log_volume_eV": null, "log_moment_slope_with_log_volume": null, "hydrostatic_bulk_modulus_GPa": null}, "structure": {"cell": {"a": 11.844, "b": 6.478, "c": 8.604, "beta": 95.05}, "sites": [["Co", "2a", 0, 0, 0], ["H", "4e", 0.0817, 0.0641, 0.4666], ["H", "4e", 0.1815, 0.1552, 0.6188], ["H", "4e", 0.229, 0.0563, 0.4407], ["H", "4e", 0.3124, 0.6063, 0.7263], ["H", "4e", 0.3569, 0.2356, 0.0452], ["H", "4e", 0.4997, 0.6945, 0.8476], ["C", "4e", 0.1137, 0.7166, 0.2508], ["C", "4e", 0.1625, 0.1413, 0.493], ["C", "4e", 0.2267, 0.6419, 0.3215], ["C", "4e", 0.2421, 0.0395, 0.9103], ["C", "4e", 0.3229, 0.7577, 0.2993], ["C", "4e", 0.3488, 0.096, 0.9766], ["C", "4e", 0.4293, 0.7055, 0.3677], ["C", "4e", 0.4442, 0.5281, 0.4603], ["O", "4e", 0.0239, 0.6738, 0.3119], ["O", "4e", 0.1168, 0.6744, 0.6293], ["O", "4e", 0.1485, 0.1577, 0.9243]], "relaxed_in": "r²SCAN+rVV10", "starting_structure": "a measured one from the Crystallography Open Database"}, "ground_state": {"method": "r²SCAN+rVV10", "program": "dft", "energy_above_hull_meV_per_atom": 219, "band_gap_eV": 1.39, "magnetic_order": "antiferromagnetic", "kind_of_order_is_decided_in_this_method": false}, "notes_on_the_results": {"notes": ["Under pressure the cell's shape doesn't follow smoothly, so the numbers that follow may be far off, and don't count as results. With 2% less and more volume (steps of 0.02 in ln V), and the shape and atoms relaxed, in the same magnetic order, the pressure changes by +0.29 and −0.38 GPa, which is a bulk modulus of 16.8 GPa. Each 1% of volume changes a by 0.17%, b by 0.58% and c by 0.33%, and the angles too. The r²SCAN+rVV10 gap changes by +36 meV when squeezed and by +106 meV when stretched. Those make no single slope. The squeezed side alone gives a dE/d ln V of −1.81 eV and the stretched side 5.32, and neither counts as a result. The least direct gap changes by +36 meV when squeezed and by +104 meV when stretched. Those make no single slope. The squeezed side alone gives a dE/d ln V of −1.78 eV and the stretched side 5.21, and neither counts as a result. The integral of the spin density's size, which is 0.09 μB per atom, changes by −0.33% when squeezed and by +0.91% when stretched, so d ln m/d ln V is 0.31."]}, "run_times": {"this_property": ["r²SCAN+rVV10 relaxation in a fixed cell, 9 runs (70 atoms, 60 k-points, spin-polarised): from 4.8 min (9 steps) to 12 min (5 steps) on 16 vCPUs, summing to 65 min.", "r²SCAN+rVV10 single point with band energies, 3 runs (70 atoms, 60 k-points, spin-polarised): from 94 s (bands at 53 k-points) to 1.9 min (bands at 38 k-points) on 16 vCPUs (AMD EPYC), summing to 5.1 min.", "Together these used 19 vCPU-hours."]}}